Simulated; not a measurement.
{"formula": "CsBeAuS2", "space_group": "Cmme", "property": "Bader charges", "method": {"name": "r²SCAN+rVV10, with Bader's analysis of the density", "program": "our DFT code", "known_error": "In our tests on over 100 crystals, our DFT code's and VASP's mean charges of an element differed by 0.01 e in the median, and by about 0.3 e at most, in perchlorates, where our DFT code's match a calculation with all the electrons."}, "notes": ["A Bader charge is not an oxidation state: in a salt it's usually smaller, and in an alloy it also counts how the atoms share the space.", "Our own script averages the atoms' charges, and gives any maximum of the density on a bond between two like atoms of a non-metal or metalloid to those atoms.", "The values leave out spin–orbit coupling.", "The remaining notes are on the crystal's structure and ground state.", "The gap in r²SCAN+rVV10 is typically 20 to 30% too narrow, by our tests.", "With spin–orbit coupling a gap in r²SCAN+rVV10 is usually too narrow, so it needn't be nearer the real one than the gap without."], "values": {"mean_charges_e": {"Cs": 0.82, "Be": 1.67, "Au": 0.05, "S": -1.27}, "mean_basin_volumes_Å3": {"Cs": 35.1, "Be": 2.1, "Au": 23.8, "S": 28.6}}, "structure": {"cell": {"a": 5.69, "b": 12.946, "c": 6.42}, "sites": [["Cs", "4g", 0, 0.25, 0.2621], ["Be", "4a", 0.25, 0, 0], ["Au", "4d", 0, 0, 0.5], ["S", "8m", 0, 0.0868, 0.8207]], "relaxed_in": "r²SCAN+rVV10", "starting_structure": "a calculated one, made by putting other elements into a structure from the Materials Project or the Crystallography Open Database and relaxing it with the learned potential PET-OMat"}, "ground_state": {"method": "r²SCAN+rVV10", "program": "our DFT code", "energy_above_hull_meV_per_atom": 10, "magnetic_order": "none"}, "run_times": {"this_property": ["Our DFT code, r²SCAN+rVV10 single point with Bader charges (10 atoms, 160 k-points): 30 s on 4 vCPUs (Intel Xeon)."]}}